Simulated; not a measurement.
{"formula": "ThPd6Pb", "space_group": "P4/mmm", "property": "electric field gradients and quadrupole couplings", "method": {"name": "r²SCAN", "program": "our DFT code", "known_error": "In our tests on 74 crystals, 83 quadrupole couplings of various elements lay typically 10% from the measured ones, and within 25% four times in five, though small ones can be far off."}, "notes": ["The gradients are for atoms at rest. Vzz is the tensor's principal value of largest size. A coupling is the size of eQVzz/h, for the isotope's tabulated quadrupole moment Q (Stone, IAEA, INDC(NDS)-0833, 2021). A site's number counts its element's sites in the structure's order.", "Spin–orbit coupling is left out, which can move the gradients at and beside Th and Pb. In our tests it moved some heavy elements' by next to nothing, and Bi's in Bi₂Se₃ by over half.", "We haven't compared a gradient at Th with measurement, so the known error doesn't cover it."], "caution": "Some of these results are doubtful; see the notes after them.", "values": {"sites": {"Th": {"Vzz_1e21_V_per_m2": 5.25, "asymmetry": 0.0, "isotope": "229Th", "quadrupole_coupling_size_MHz": 395, "highest_NQR_line_MHz": 118}, "Pd1": {"Vzz_1e21_V_per_m2": -13.1, "asymmetry": 0.0, "Vzz_axis": "along c", "isotope": "105Pd", "quadrupole_coupling_size_MHz": 210, "highest_NQR_line_MHz": 62.9}, "Pd2": {"Vzz_1e21_V_per_m2": -9.1, "asymmetry": 0.0, "Vzz_axis": "along c", "isotope": "105Pd", "quadrupole_coupling_size_MHz": 145, "highest_NQR_line_MHz": 43.6}, "Pd3": {"Vzz_1e21_V_per_m2": -11.0, "asymmetry": 0.04, "Vzz_axis": "at right angles to c", "isotope": "105Pd", "quadrupole_coupling_size_MHz": 175, "highest_NQR_line_MHz": 52.5}, "Pb": {"Vzz_1e21_V_per_m2": null}}}, "structure": {"cell": {"a": 4.151, "c": 8.207}, "sites": [["Th", "1a", 0, 0, 0], ["Pd", "1c", 0.5, 0.5, 0], ["Pd", "1d", 0.5, 0.5, 0.5], ["Pd", "4i", 0, 0.5, 0.2508], ["Pb", "1b", 0, 0, 0.5]], "relaxed_in": "r²SCAN", "starting_structure": "a calculated one from the Open Quantum Materials Database"}, "ground_state": {"method": "r²SCAN", "program": "our DFT code", "energy_above_hull_meV_per_atom": 0, "magnetic_order": "none"}, "notes_on_the_results": {"notes": ["In 10²¹ V/m², Vzz comes out as +0.42 (asymmetry 0.00) at Pb. That isn't given as a value, since it changes much with the k-points.", "By Löwdin's projections, Pd1's d orbitals hold 9.26 electrons, and dxy + dx²−y² − (dxz + dyz)/2 − dz² is −0.07, with z along the axis of Vzz; Pd2's d orbitals hold 9.40 electrons, and dxy + dx²−y² − (dxz + dyz)/2 − dz² is −0.04, with z along the axis of Vzz; Pd3's d orbitals hold 9.33 electrons, and dxy + dx²−y² − (dxz + dyz)/2 − dz² is −0.06, with z along the axis of Vzz. These counts move charge from anions to cations, so they compare only between sites with like neighbours, and to about 0.03 electron. A positive imbalance makes Vzz more positive, but uneven p orbitals, which aren't counted, often outweigh it.", "The gradient at Pd1, Pd2 and Pd3 is what is left of large parts that cancel. In our repeats of gradients over 0.3 × 10²¹ V/m² that passed our other checks, our DFT code's and VASP's sizes differed by over a quarter at 3 of 36 sites of Pd and 12 of 55 of Pt.", "At Th, a coarser mesh of k-points may change the gradient by up to a quarter, or by 0.04 × 10²¹ V/m² where it is small."]}, "run_times": {"this_property": ["Our DFT code, r²SCAN single point with electric field gradients (8 atoms, 2,744 k-points): 22 s on 16 vCPUs (Intel Xeon).", "Our DFT code, r²SCAN single point with electric field gradients (8 atoms, 1,280 k-points): 56 s on 4 vCPUs (Intel Xeon).", "Our DFT code, r²SCAN single point (8 atoms, 576 k-points): 44 s on 4 vCPUs (Intel Xeon).", "Together these used 13 vCPU-minutes."]}}